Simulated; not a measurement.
{"formula": "AgCu2PS4", "space_group": "Pmn2_1", "property": "point defect", "of": {"defect": "interstitial Ag"}, "method": {"name": "HSE06 supercell at one k-point, with the atoms held where r²SCAN left them after a search in PBEsol, and corrected for its size", "program": "VASP 6.6.1, with our DFT code for the band gap and the permittivities, and pydefect 0.10.1 for the correction", "known_error": "This sort of defect wasn't checked systematically, but donors' levels deeper than 0.1 eV were 0.3 eV from measured ones on average, and anion vacancies' 0.5 eV."}, "notes": ["Charges from +3 to −1 were calculated, in a supercell of 64 atoms whose images lie 11.6 Å apart. There, at one mean-value k-point, away from Γ, VASP relaxed nine defect structures with PBEsol, and then, with r²SCAN, the best at each charge that the defect held. A relaxation stops, often at its first step in the second functional, once it is predicted to gain under 4 meV more in the first or 8 meV in the second, and that gain is counted. One that runs out of steps may have up to 50 meV left. The size correction (after Kumagai and Oba) uses a static permittivity of 9.3 to 9.8 by axis.", "Where Ag has a partly filled d or f shell, its levels are less sure, since its structures and spins are r²SCAN's, and a hybrid too can misplace such a shell.", "Only its likeliest places were calculated, so a lower one may have been missed. Only the nearest neighbours are listed, so longer bonds may be left out.", "The remaining notes are on the crystal's structure and ground state.", "r²SCAN puts Cu's and Ag's filled d levels too high, so such a compound's gap is typically 0.6 to 1.1 eV too narrow, and can close."], "caution": "Some of these results are doubtful; see the notes after them.", "values": {"host_band_gap_eV": 2.42, "stable_charges": [1, -1], "transition_levels": [{"charges": "+1/-1", "above_valence_band_eV": 1.91, "below_conduction_band_eV": 0.52}]}, "structure": {"cell": {"a": 7.634, "b": 6.267, "c": 6.176}, "sites": [["Ag", "2a", 0, 0.1481, 0], ["Cu", "4b", 0.2486, 0.3189, 0.501], ["P", "2a", 0, 0.813, 0.5087], ["S", "2a", 0, 0.1344, 0.5936], ["S", "2a", 0, 0.7789, 0.1741], ["S", "4b", 0.2204, 0.6624, 0.6334]], "relaxed_in": "r²SCAN", "starting_structure": "a calculated one from the Materials Project"}, "ground_state": {"method": "r²SCAN", "program": "our DFT code", "energy_above_hull_meV_per_atom": 0, "magnetic_order": "none"}, "notes_on_the_results": {"notes": ["VASP then ran HSE06 on three of the defect's structures and on the perfect cell, with the atoms held. Those are the states that were stable in r²SCAN or might become so, and the hybrid hasn't tested any other charge. The valence-band top is the perfect cell's highest level, moved by r²SCAN's step from its k-point to the true top, and the gap of 2.4 eV is HSE06's by our DFT code.", "As the Fermi level rises through the gap, the defect's charge goes from +1 to −1. (+1/−1) lies 1.91 eV above the valence-band top and 0.52 eV below the conduction-band bottom. It takes more than one electron at once (negative U), and there the charge 0 lies 0.32 eV higher.", "Counting from the valence-band top, the study from r²SCAN's energies, in the same gap, has (+1/−1) at 1.82 eV.", "At a charge of +1, it has 3 Cu at 2.62 to 2.92 Å, 6 S at 2.66 to 2.97 Å and 1 Ag at 2.68 Å, and one Ag atom has moved 0.9 Å away from it. At a charge of −1, it has 3 S at 2.44 to 2.76 Å, 2 Cu at 2.64 to 2.67 Å, 1 P at 2.67 Å and 2 Ag at 2.79 to 2.85 Å, and one S atom has moved 1.2 Å off its site.", "HSE06 often makes so wide a gap too narrow, by a few tenths of an eV or, in the widest, by over 2 eV, so levels may lie further from one edge or both than is given, and one just inside the true gap may be missed."]}, "run_times": {"this_property": ["Our DFT code, r²SCAN single point (16 atoms, 36 k-points): 14 s on 4 vCPUs (AMD EPYC).", "Our DFT code, HSE06 single point with band energies (16 atoms, 36 k-points, bands at 4 k-points): 96 s on 16 vCPUs (AMD EPYC).", "Our DFT code, r²SCAN single point with band energies (16 atoms, 64 k-points, bands at 4 k-points): 18 s on 4 vCPUs (AMD EPYC).", "Our DFT code, r²SCAN DFPT Γ-point phonons, permittivity and Born charges with their ground state (16 atoms, 54 k-points, 54-point k-mesh for the density and further k-points of its own for the field's response): 81 s on 16 vCPUs (AMD EPYC).", "pydefect, finite-size charge corrections, 19 runs: 2 to 3 s each on 4 vCPUs, summing to 41 s.", "Its runs, timed or not, include those on the perfect crystal, and the semilocal search for the defect's structures."]}}